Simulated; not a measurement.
{"formula": "Ca2Cu2As3", "space_group": "Cmcm", "property": "optical response and colour of a metal", "method": {"name": "r²SCAN", "program": "dft", "known_error": "In our tests on 21 metals, its reflectance near 633 nm missed the measured one by 4 percentage points in the median, but by 19 to 28 in copper, TiN and AuAl₂, and in an earlier test by 38 in VN."}, "notes": ["The spectrum is that of independent particles, without local fields or spin–orbit coupling. The free electrons' damping isn't calculated, but taken as 0.1 eV. The transitions between bands are smeared by 0.1 eV, and their lifetimes, which would smooth peaks and dips, are left out.", "A reflectance is a flat surface's at normal incidence, and the colour is that of its mirror reflection in daylight. They and ε are means over polarisations. The film is free-standing and has that mean ε, and the sunlight is AM1.5G. The sphere is far smaller than the wavelength, and a value for a range is a mean over photon energy. The dip is the lowest clear local minimum from 390 to 750 nm, and its place is only rough.", "r²SCAN puts the filled d bands of Cu too high, so any transitions from them begin too low, in a true metal by some tenths of an eV.", "The lowest plasmon is taken as the first energy at which ε₁ rises through zero with an ε₂ under 2, or under 5 if that zero is sharp. The strongest peak of energy loss can lie far higher. Over 8 eV ε₁ often grazes zero, so the plasmon can be many eV wide, and another zero could have counted. Its energy hasn't been tested against measurement."], "structure": {"cell": {"a": 4.17, "b": 20.712, "c": 6.436}, "sites": [["Ca", "4c", 0, 0.0297, 0.25], ["Ca", "4c", 0, 0.8358, 0.25], ["Cu", "8f", 0, 0.3037, 0.558], ["As", "4c", 0, 0.2266, 0.25], ["As", "8f", 0, 0.4173, 0.056]], "relaxed_in": "r²SCAN", "starting_structure": "a calculated one from the Alexandria database"}, "values": {"unscreened_plasma_energy_of_free_electrons_eV": 2.71, "least_unscreened_plasma_energy_over_polarisations_eV": 1.57, "polarisation_of_plasmon_and_onset": "along a", "lowest_plasmon_eV": 15.19, "interband_onset_eV": null, "reflectance_percent": {"450 nm": 38, "550 nm": 31, "633 nm": 24, "650 nm": 23}, "permittivity_at_633_nm": {"ε1": 7.5, "ε2": 3.7}, "dip_in_reflectance": {"wavelength_nm": 670, "reflectance_percent": 22}, "interband_ε2": {"0.5 eV": 36, "0.75 eV": 17, "1 eV": 11, "1.25 eV": 7.5, "1.5 eV": 6.5, "2 eV": 3.7, "3 eV": 12, "5 eV": 8.5}, "colour_CIELAB": {"L*": 62, "a*": -3, "b*": -11, "C*": 11}, "sunlight_absorbed_by_an_opaque_piece_percent": 60, "daylight_through_a_10_nm_film_percent": 51, "width_of_hyperbolic_range_eV": 0.0, "absorption_of_a_small_sphere_in_water_um2_per_um3": {"400 to 700 nm": 8.2, "700 to 1350 nm": 13}, "mean_interband_ε2_from_800_to_2500_nm": 13}, "ground_state": {"method": "r²SCAN", "program": "dft", "energy_above_hull_meV_per_atom": 105, "magnetic_order": "none"}, "notes_on_the_results": {"notes": ["The free electrons' plasma energy is 2.71 eV (3.9 along a, 2.1 along b and 1.6 along c). The plasmon is given for light polarised along a, where the crystal conducts best. That polarisation's ε₁ first rises through zero at 1.69 eV, but with an ε₂ of 3.0 that is too damped to count as a plasmon. With such a loss a zero counts only if its width is under a fifth of its energy, and this one's width is 0.58 eV. The lowest zero that is sharp, or has little loss, is the plasmon at 15.19 eV.", "Up to 8 eV, the mean ε₂ of the transitions between bands has a local peak of 14 at 3.7 eV. For light polarised along a, the ε₂ of the transitions between bands is already over 1 at 0.3 eV, the lowest energy that is looked at, so no onset is given. A clear window, in which it stays under 1 just above the plasmon, is looked for only where the plasmon lies under 5 eV.", "At 633 nm, by axis, ε is 2.9 + 2.1i along a, 9.6 + 4.7i along b and 9.8 + 4.4i along c. Depending on the polarisation, it reflects 12% along a, 29% along b and 29% along c, a contrast of 18 points by the unrounded values.", "Between 0.5 and 5 eV, a small sphere of it in water absorbs with its most prominent peak at 1.44 eV, where its cross-section for each volume is 20 μm² per μm³ and ε is −3.1 + 3.5i for the polarisation that absorbs most. By 5 eV that cross-section has risen further, to 57. The sphere's plasmon needs ε₁ near −3.5 and a small ε₂.", "From 0.3 eV, the lowest energy that is looked at, to 1.69 eV, ε₁ is negative for one polarisation and positive for another, and that is the widest of several such stretches. But to count as hyperbolic it has to be larger in size than ε₂ in both, and no such range is 0.05 eV wide. Within that stretch it comes nearest at 1.45 eV, where ε is −2.9 + 3.5i along a, 5.4 + 6.9i along b and 6.3 + 10i along c."]}, "run_times": {"this_property": ["r²SCAN single point with independent-particle optics (14 atoms, 288 k-points, 204 bands, k·p interpolation between the k-points): 1.8 min on 16 vCPUs (Intel Xeon)."]}}